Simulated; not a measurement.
{"formula": "SrNi2TeO6", "space_group": "R3", "property": "phonon spectrum", "method": {"name": "harmonic phonons by finite displacements in r²SCAN+U", "program": "The DFT code for the forces and phonopy 4.13 for the dynamical matrices, with our own scripts for the force constants, their interpolation and the sums", "known_error": "In our tests of r²SCAN on magnetic insulators, mostly with a U, the highest optical frequency at Γ, without any longitudinal shift, was typically 1% from the measured one and at worst 35% (17 crystals), and the entropy, which lacks the spins' part, up to 22% too low (4). Those tests had phonopy's usual interpolation, and not this one, which hasn't been tested against measurement. It's least sure for the softest sound waves, which it can make too stiff or too soft, and so for the displacements, above all in layers, chains or molecules."}, "notes": ["The force constants are from frozen waves at 4 distinct wavevectors, on a superlattice that is at least 10 Å across.", "The LO–TO splitting is from Born charges and ε∞ found by perturbation theory with PBEsol+U, on the crystal as relaxed in PBEsol+U, with a U of 6.2 eV on Ni, so the longitudinal modes and the highest frequency are less sure than the rest.", "The optical frequencies at Γ are without the shift of the longitudinal modes.", "The sums over the modes are given whether or not the crystal survives to each temperature, and leave out anharmonicity, thermal expansion and the spins' part.", "An instability between the calculated wavevectors could be missed, as could a weak one to a uniform strain.", "The Debye temperature is that of a Debye spectrum with the same mean frequency, and can lie far from the usual one, which rests on the sound waves.", "Wavevectors q are in the reciprocal axes of the conventional cell.", "The values leave out spin–orbit coupling.", "The remaining notes are on the crystal's structure and ground state.", "In our tests on oxides of divalent Mn or Ni, the gap in r²SCAN with a U was mostly too narrow, by up to 1.8 eV.", "r²SCAN+U can choose the wrong magnetic order, or give one to a crystal that really has none."], "structure": {"cell": {"a": 5.36, "c": 14.193}, "sites": [["Sr", "3a", 0, 0, 0], ["Ni", "3a", 0, 0, 0.2545], ["Ni", "3a", 0, 0, 0.4566], ["Te", "3a", 0, 0, 0.7701], ["O", "9b", 0.0042, 0.5627, 0.0283], ["O", "9b", 0.0188, 0.3865, 0.5157]], "relaxed_in": "r²SCAN+U (U = 2.4 eV on Ni)", "starting_structure": "a calculated one from the Open Quantum Materials Database"}, "values": {"has_imaginary_modes": false, "highest_frequency_cm-1": 725, "optical_frequencies_at_gamma_cm-1": [135, 162, 162, 182, 182, 200, 213, 228, 228, 264, 264, 311, 323, 323, 345, 398, 398, 398, 468, 468, 507, 563, 563, 616, 652, 652, 711], "highest_longitudinal_frequency_at_gamma_cm-1": 719, "frequencies_at_zone_boundary_cm-1": {"q = (1/2, 0, 1/2)": [72, 86, 106, 134, 151, 165, 173, 174, 194, 208, 216, 239, 268, 288, 301, 325, 348, 359, 393, 412, 432, 471, 491, 525, 586, 591, 605, 647, 698, 725], "q = (0, 1/2, 1)": [80, 95, 123, 131, 141, 158, 168, 178, 189, 205, 216, 223, 278, 292, 306, 334, 345, 360, 395, 422, 433, 463, 482, 529, 570, 608, 637, 656, 689, 703], "q = (0, 0, 3/2)": [80, 80, 104, 125, 125, 167, 181, 200, 200, 227, 227, 238, 274, 274, 308, 325, 325, 352, 407, 407, 436, 458, 458, 535, 575, 575, 648, 648, 689, 721]}, "dispersion_cm-1": {"(ζ, 0, 0)": {"ζ = 0": [0, 0, 0, 135, 162, 166, 182, 183, 200, 213, 228, 236, 264, 276, 311, 323, 332, 345, 398, 398, 447, 468, 507, 517, 563, 575, 616, 652, 709, 711], "ζ = 3/4*": [76, 83, 109, 130, 147, 157, 177, 183, 189, 216, 224, 243, 272, 280, 306, 325, 345, 355, 397, 409, 433, 463, 478, 532, 572, 587, 635, 648, 693, 717], "ζ = 3/2": [80, 95, 123, 131, 141, 158, 168, 178, 189, 205, 216, 223, 278, 292, 306, 334, 345, 360, 395, 422, 433, 463, 482, 529, 570, 608, 637, 656, 689, 703]}, "(ζ, ζ, 0)": {"ζ = 0": [0, 0, 0, 135, 162, 166, 182, 183, 200, 213, 228, 236, 264, 276, 311, 323, 332, 345, 398, 398, 447, 468, 507, 517, 563, 575, 616, 652, 709, 711], "ζ = 1/3*": [82, 99, 105, 137, 147, 157, 165, 179, 191, 205, 220, 233, 279, 285, 303, 338, 347, 361, 398, 412, 429, 466, 485, 527, 585, 601, 613, 655, 694, 713], "ζ = 1/2": [80, 95, 123, 131, 141, 158, 168, 178, 189, 205, 216, 223, 278, 292, 306, 334, 345, 360, 395, 422, 433, 463, 482, 529, 570, 608, 637, 656, 689, 703]}, "(0, 0, ζ)": {"ζ = 0": [0, 0, 0, 146, 162, 162, 182, 182, 202, 228, 228, 252, 264, 264, 312, 323, 323, 347, 398, 398, 435, 468, 468, 527, 563, 563, 652, 652, 683, 719], "ζ = 3/4*": [49, 52, 92, 136, 145, 145, 189, 195, 196, 221, 236, 248, 267, 270, 310, 324, 324, 350, 401, 403, 435, 463, 465, 531, 560, 578, 643, 655, 686, 720], "ζ = 3/2": [80, 80, 104, 125, 125, 167, 181, 200, 200, 227, 227, 238, 274, 274, 308, 325, 325, 352, 407, 407, 436, 458, 458, 535, 575, 575, 648, 648, 689, 721]}}, "density_of_states": {"bin_width_cm-1": 40, "percent_of_modes": [0, 3, 7, 9, 12, 9, 5, 6, 9, 4, 6, 5, 3, 3, 6, 3, 4, 6, 1]}, "mean_frequency_cm-1": 346, "mean_frequency_by_element_cm-1": {"Sr": 150, "Ni": 201, "Te": 259, "O": 441}, "debye_temperature_of_the_mean_frequency_K": 664, "widest_gap_cm-1": 32, "branch_groups": [{"branches": 12, "range_cm-1": [0, 252], "kinetic_energy_percent": {"Ni": 43, "Sr": 22, "O": 20, "Te": 15}}, {"branches": 2, "range_cm-1": [264, 292], "kinetic_energy_percent": {"O": 58, "Ni": 17, "Te": 16}}, {"branches": 1, "range_cm-1": [301, 314], "kinetic_energy_percent": {"O": 77, "Ni": 14}}, {"branches": 3, "range_cm-1": [323, 361], "kinetic_energy_percent": {"O": 89}}, {"branches": 3, "range_cm-1": [393, 447], "kinetic_energy_percent": {"O": 84, "Te": 11}}, {"branches": 2, "range_cm-1": [458, 507], "kinetic_energy_percent": {"O": 93}}, {"branches": 1, "range_cm-1": [517, 535], "kinetic_energy_percent": {"O": 91}}, {"branches": 4, "range_cm-1": [559, 658], "kinetic_energy_percent": {"O": 95}}, {"branches": 2, "range_cm-1": [683, 725], "kinetic_energy_percent": {"O": 95}}], "zero_point_energy_meV_per_atom": 64.3, "vibrational_free_energy_meV_per_atom": {"50 K": 64, "100 K": 63, "200 K": 54, "298 K": 37, "600 K": -51, "1000 K": -223}, "vibrational_entropy_J_per_K_mol_atoms": {"50 K": 1.2, "100 K": 4.7, "200 K": 12.9, "298 K": 19.8, "600 K": 34.9, "1000 K": 47.1}, "isochoric_heat_capacity_J_per_K_mol_atoms": {"50 K": 2.8, "100 K": 8.1, "200 K": 15.5, "298 K": 19.4, "600 K": 23.2, "1000 K": 24.3}, "isochoric_specific_heat_at_298_K_J_per_g_K": 0.452, "mean_on_site_force_constant_N_per_m": {"Sr": 153, "Ni": 160, "Te": 715, "O": 211}, "rms_displacement_along_one_axis_at_298_K_Å": {"Sr": 0.083, "Ni": 0.072, "Te": 0.056, "O": 0.081}, "rms_displacement_along_one_axis_at_0_K_Å": {"Sr": 0.04, "Ni": 0.041, "Te": 0.028, "O": 0.055}, "rms_displacement_by_axis_at_298_K_Å": {"Sr": {"c": 0.092, "perpendicular to c": 0.079}, "Ni": {"c": 0.073, "perpendicular to c": 0.072}, "Te": {"c": 0.062, "perpendicular to c": 0.053}, "O": {"c": 0.085, "perpendicular to c": 0.079}}}, "ground_state": {"method": "r²SCAN+U", "program": "dft", "energy_above_hull_meV_per_atom": 81, "magnetic_order": "antiferromagnetic"}, "notes_on_the_results": {"notes": ["For the interpolation, each force constant, apart from the dipoles' part, which is summed by Ewald's method, is shared among its pair's periodic images, with weights that fall as the seventh power of their distance, and the shares are then adjusted to meet Born and Huang's conditions of rotational invariance and zero stress. That leaves the modes at the superlattice's own wavevectors as they were calculated.", "The zone's boundary is listed only where a wave doubles the cell. The softest mode there has 50% of its kinetic energy on Sr, 20% on Te, 18% on O and 12% on Ni. Sr moves furthest.", "The forces are those of its calculated antiferromagnetic order at 0 K.", "The dispersion's lines are in the reciprocal axes of the conventional cell, and run from Γ up to the wave that doubles the primitive cell. A point with * is interpolated, which is least sure for the lowest branches, and can make a real mode imaginary, or an imaginary one real. At ζ = 0 the longitudinal modes have their shift for that direction.", "The remaining notes are on the crystal's structure and ground state.", "The crystal lies 81 meV per atom above another structure of this formula, one from our own calculations in space group C2/m."]}, "run_times": {"this_property": ["r²SCAN+U single point (20 atoms, 64 k-points, spin-polarised): 42 s on 4 vCPUs (AMD EPYC).", "r²SCAN+U single point, 92 runs (spin-polarised): from 16 s (20 atoms, 64 k-points) to 1.7 min (40 atoms, 32 k-points) on 16 vCPUs, summing to 67 min.", "PBEsol+U single point (20 atoms, 49 k-points, spin-polarised): 11 s on 4 vCPUs (Intel Xeon).", "PBEsol+U single point (20 atoms, 196 k-points, spin-polarised): 13 s on 16 vCPUs (Intel Xeon).", "PBEsol+U relaxation (20 atoms, 49 k-points, spin-polarised, 6 steps): 10 s on 16 vCPUs (AMD EPYC).", "PBEsol+U single point with band energies, 2 runs (20 atoms, 196 k-points, spin-polarised): 13 s (bands at 10 k-points) and 22 s (bands at 46 k-points) on 16 vCPUs (AMD EPYC).", "PBEsol+U DFPT permittivity and Born charges with their ground state (20 atoms, 64 k-points, further k-points of its own for the field's response, spin-polarised): 48 s on 16 vCPUs (Intel Xeon).", "phonopy, phonon spectrum and thermal properties from given force constants (10 atoms): 5 s on 4 vCPUs (AMD EPYC).", "phonopy, phonon spectrum and thermal properties from given force constants (10 atoms): 47 s on 1 vCPU (Intel Xeon).", "phonopy, phonon density of states from given force constants (10 atoms): 21 s on 1 vCPU (Intel Xeon).", "phonopy, phonon dispersion from given force constants (10 atoms): 1 s on 1 vCPU (Intel Xeon).", "Together these used 18 vCPU-hours."]}}